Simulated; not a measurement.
{"formula": "RbPt2Se3", "space_group": "R-3m", "property": "Seebeck coefficient against doping and temperature", "of": {"carriers": "holes"}, "method": {"name": "Boltzmann equation at a constant relaxation time, on HSE06's bands with spin–orbit coupling, as our own script fitted them to its levels and r²SCAN's", "program": "The DFT code and BoltzTraP2 26.3.1", "known_error": "In our tests on 16 doped crystals with gaps under 1 eV in r²SCAN, it missed 66 measured coefficients by 20 μV/K in the median, and nine in ten by under 70."}, "notes": ["BoltzTraP2 interpolated the bands from 151 k-points that symmetry leaves distinct, and misses further points near the edges by about 1 meV.", "Each mass is that of one parabolic band with as many holes and the same conductivity or Seebeck coefficient.", "The values without an axis are for grains of all orientations side by side.", "While one sign of carrier conducts, the coefficient depends on how the relaxation time changes with energy, and not on its length. The second set of values has scattering in proportion to the density of states, which in doped crystals missed measurements by more, nearly always falling short, and sometimes had the wrong sign.", "Doping only moves the Fermi level in the static crystal's bands, which is crude at 10²¹ per cm³. Phonon drag and polarons are left out, and whether the crystal can be so doped or so heated isn't calculated.", "The remaining notes are on the crystal's structure and ground state.", "The gap in r²SCAN+rVV10 is typically 20 to 30% too narrow, by our tests.", "With spin–orbit coupling a gap in r²SCAN+rVV10 is usually too narrow, so it needn't be nearer the real one than the gap without."], "caution": "Some of these results are doubtful; see the notes after them.", "structure": {"cell": {"a": 7.387, "c": 19.98}, "sites": [["Rb", "6c", 0, 0, 0.1999], ["Pt", "3a", 0, 0, 0], ["Pt", "9e", 0.5, 0, 0], ["Se", "18h", 0.1626, 0.8374, 0.6038]], "relaxed_in": "r²SCAN+rVV10", "starting_structure": "a calculated one from the Materials Project"}, "values": {"net_doping_per_cm3": [1e+18, 1e+19, 1e+20, 1e+21], "seebeck_coefficient_microvolt_per_K": {"300 K": [599, 402, 213, 72], "600 K": [701, 503, 308, 134], "900 K": [755, 559, 362, 176]}, "seebeck_coefficient_with_scattering_by_density_of_states_microvolt_per_K": {"300 K": [529, 332, 146, 13], "600 K": [630, 432, 238, 77], "900 K": [685, 498, 302, 129]}, "seebeck_coefficient_by_axis_microvolt_per_K": {"a": {"300 K": [603, 406, 218, 81], "600 K": [712, 514, 320, 148], "900 K": [768, 572, 375, 189]}, "c": {"300 K": [588, 391, 200, 40], "600 K": [663, 464, 267, 74], "900 K": [697, 501, 303, 103]}}, "conductivity_over_relaxation_time_1e18_per_ohm_m_s": {"300 K": [0.024, 0.24, 2.3, 15], "600 K": [0.017, 0.16, 1.6, 12], "900 K": [0.013, 0.13, 1.3, 11]}, "conductivity_over_relaxation_time_by_axis_1e18_per_ohm_m_s": {"a": {"300 K": [0.026, 0.26, 2.5, 18], "600 K": [0.019, 0.19, 1.9, 15], "900 K": [0.016, 0.16, 1.5, 14]}, "c": {"300 K": [0.02, 0.2, 1.9, 10], "600 K": [0.011, 0.11, 1.1, 6.8], "900 K": [0.007, 0.07, 0.67, 4.7]}}, "undoped_seebeck_coefficient_microvolt_per_K": {"900 K": -610}, "undoped_seebeck_coefficient_with_scattering_by_density_of_states_microvolt_per_K": {"900 K": -842}, "undoped_seebeck_coefficient_by_axis_microvolt_per_K": {"a": {"900 K": -611}, "c": {"900 K": -605}}, "undoped_conductivity_over_relaxation_time_1e18_per_ohm_m_s": {"900 K": 0.0011}, "undoped_conductivity_over_relaxation_time_by_axis_1e18_per_ohm_m_s": {"a": {"900 K": 0.0014}, "c": {"900 K": 0.0006}}, "undoped_carriers_of_each_sign_per_cm3": {"900 K": 1.5e+16}, "fermi_level_below_the_valence_band_top_eV": {"300 K": [-0.12, -0.06, 0.01, 0.12], "600 K": [-0.3, -0.18, -0.06, 0.09], "900 K": [-0.51, -0.33, -0.15, 0.05]}, "conductivity_mass_in_electron_masses": {"300 K": [1.2, 1.2, 1.2, 1.8], "600 K": [1.7, 1.7, 1.8, 2.3], "900 K": [2.2, 2.2, 2.3, 2.6]}, "seebeck_mass_in_electron_masses": {"300 K": [2.3, 2.3, 2.3, 2.5], "600 K": [2.5, 2.5, 2.5, 2.6], "900 K": [2.6, 2.6, 2.6, 2.6]}, "highest_power_factor_over_relaxation_time_1e10_W_per_m_K2_s": {"300 K": 12, "600 K": 24, "900 K": 34}, "doping_at_that_power_factor_per_cm3": {"300 K": 3e+20, "600 K": 6e+20, "900 K": 1e+21}, "seebeck_coefficient_at_that_power_factor_microvolt_per_K": {"300 K": 148, "600 K": 165, "900 K": 176}, "gap_of_these_bands_eV": 1.53}, "ground_state": {"method": "r²SCAN+rVV10", "program": "dft", "energy_above_hull_meV_per_atom": 0, "magnetic_order": "none"}, "notes_on_the_results": {"notes": ["The bands are r²SCAN's, corrected by a fit to HSE06's own levels at 34 k-points. Near the edges the fit misses a point that is left out of it by about 7 meV, on average.", "The bands have a gap of 1.53 eV, against a gap of 0.99 eV in r²SCAN with spin–orbit coupling.", "Within 0.3 eV of their top, the valence bands have maxima at the zone-boundary point k = (0, 0.5, 1) (3 valleys) and at a point near k = (0.28, 0.42, 0.52) (6 valleys, 0.24 eV lower). Here k is in the reciprocal axes of the conventional cell. Valleys with a barrier of under 15 meV between them count as one.", "At 900 K and light doping, the undoped crystal's own electrons and holes shrink the second set's values, which then hang on the gap.", "The undoped values hang on the gap, and the coefficient above all on the assumption that electrons and holes have the same relaxation time. At 900 K they hold only for a perfect crystal, since a real one's defects can outnumber so few carriers. At 900 K the coefficient can be tens of μV/K off, since the sums count no state over 18 kT from the Fermi level. At 300 and 600 K the gap is too wide for the sums to give them.", "The highest power factor is sought among the dopings of 10¹⁷ to 10²¹ per cm³ that give the coefficient the carriers' own sign, and leave the Fermi level within 0.5 eV of the gap. At 900 K it is still rising at one of those limits."]}, "run_times": {"this_property": ["r²SCAN single point, 2 runs (12 atoms): 10 s (3×3×3 k-mesh) and 17 s (5×5×5 k-mesh) on 4 vCPUs (AMD EPYC).", "r²SCAN single point with band energies, 2 runs (12 atoms, 3×3×3 k-mesh): 14 s (bands at 16 k-points) and 21 s (bands at 40 k-points) on 4 vCPUs (AMD EPYC).", "r²SCAN+SOC single point with band energies, 5 runs (12 atoms, 3×3×3 k-mesh): from 10 s (bands at 6 k-points) to 33 s (bands at 46 k-points) on 16 vCPUs (AMD EPYC), summing to 1.9 min.", "r²SCAN+SOC single point with band energies, 2 runs (12 atoms, 3×3×3 k-mesh): 15 s (bands at 4 k-points) and 22 s (bands at 3 k-points) on 4 vCPUs (AMD EPYC).", "Gaussian-process model of a hybrid's correction to the bands, 3 runs: 1 to 2 s each on 4 vCPUs (Intel Xeon), summing to 4 s.", "HSE06+SOC single point with band energies, 4 runs (12 atoms, 16 k-points, light settings): from 59 s (bands at 6 k-points) to 1.9 min (bands at 9 k-points) on 32 vCPUs (AMD EPYC), summing to 5.7 min.", "BoltzTraP2, band interpolation and Boltzmann transport (12 atoms, 12 bands, 151 irreducible k-points): 4 s on 4 vCPUs (Intel Xeon).", "BoltzTraP2, band interpolation and search for valleys (12 atoms, 12 bands, 151 irreducible k-points): 3 s on 4 vCPUs (AMD EPYC).", "Together these used 3.6 vCPU-hours."]}}